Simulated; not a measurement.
{"formula": "In2AlAs3", "space_group": "I-4m2", "property": "point defect", "of": {"defect": "As vacancy", "site": ["As", "2c", 0, 0.5, 0.25]}, "method": {"name": "HSE06 supercell at one k-point, with the atoms held where r²SCAN+rVV10 left them after a search in PBEsol, and corrected for its size", "program": "VASP 6.6.1, with our DFT code for the band gap and the permittivities, our DFT code for the step to the valence-band top, and pydefect 0.10.1 for the correction", "known_error": "Seven anion vacancies' levels were 0.5 eV from measured ones on average. Any check of this hybrid's levels against measurement, here or in the notes, used r²SCAN's step from the supercell's highest filled level to the valence-band top. None was repeated with the hybrid's own step, which is used here. That step is calculated in our DFT code, and is taken to be the same in VASP."}, "notes": ["Charges from +3 to −3 were calculated, in a supercell of 54 atoms whose images lie 12.6 Å apart. There, at one mean-value k-point, away from Γ, VASP relaxed 19 defect structures with PBEsol, and then, with r²SCAN+rVV10, the best at each charge that the defect held. A relaxation stops, often at its first step in the second functional, once it is predicted to gain under 4 meV more in the first or 8 meV in the second, and that gain is counted. One that runs out of steps may have up to 50 meV left. The size correction (after Kumagai and Oba) uses a static permittivity of 12.9 to 13.2 by axis. Of two sites it is on the one that is lowest at a charge of +3, by 0.42 eV in PBEsol. Its other charges were started only there, and on another site its levels may differ."], "caution": "The crystal's structure or ground state is in some doubt; see the notes after the results.", "structure": {"cell": {"a": 4.196, "c": 17.837}, "sites": [["In", "4e", 0, 0, 0.3374], ["Al", "2a", 0, 0, 0], ["As", "2c", 0, 0.5, 0.25], ["As", "4f", 0, 0.5, 0.5742]], "relaxed_in": "r²SCAN+rVV10", "starting_structure": "a calculated one, made by putting other elements into a structure from the Materials Project or the Crystallography Open Database and relaxing it with the learned potential PET-OMat"}, "values": {"host_band_gap_eV": 1.12, "stable_charges": [1, -1], "further_charges_may_be_stable": true, "transition_levels": [{"charges": "+1/-1", "above_valence_band_eV": 0.7, "below_conduction_band_eV": 0.42}]}, "ground_state": {"method": "r²SCAN+rVV10", "program": "our DFT code", "energy_above_hull_meV_per_atom": 13, "magnetic_order": "none"}, "notes_on_the_results": {"notes": ["VASP then ran HSE06 on five of the defect's structures and on the perfect cell, with the atoms held. Those are the states that were stable in r²SCAN or might become so, and the hybrid hasn't tested any other charge. The valence-band top is the perfect cell's highest level, moved by HSE06's own step from its k-point to the true top, and the gap of 1.1 eV is HSE06's by our DFT code. The step from the perfect cell's highest filled level to the valence-band top is 0.24 eV, by two HSE06 runs in our DFT code on r²SCAN+rVV10's structures: the perfect supercell at its one k-point, and the crystal's own cell on a k-mesh. Having only one k-point shifts that level, usually downwards through the exact exchange, and counting the step from it cancels that error.", "As the Fermi level rises through the gap, the defect's charge goes from +1 to −1. (+1/−1) lies 0.70 eV above the valence-band top and 0.42 eV below the conduction-band bottom. It takes more than one electron at once, but there the charge 0 lies 0.10 eV higher, so near that a negative U isn't shown.", "Counting from the valence-band top, the study from r²SCAN+rVV10's energies, in the same gap, has (+1/−1) at 0.57 eV.", "At a charge of +1, its 4 nearest In (at first 2.61 Å away) move by up to 0.5 Å outwards and 0.4 Å inwards. At a charge of −1, its 4 nearest In (at first 2.61 Å away) move about 0.35 Å inwards.", "The remaining notes are on the crystal's structure and ground state.", "At its size, the gap in r²SCAN+rVV10 is typically 20 to 40% too narrow, by our tests, and can be under half the real one."]}, "run_times": {"this_property": ["Our DFT code, r²SCAN single point, 2 runs (6 atoms): 9 s (243 k-points) and 10 s (64 k-points) on 4 vCPUs (AMD EPYC).", "Our DFT code, r²SCAN single point with band energies, 2 runs (6 atoms, 144 k-points): 7 s (bands at 3 k-points) and 16 s (bands at 87 k-points) on 4 vCPUs (AMD EPYC).", "Our DFT code, HSE06 single point (6 atoms, 147 k-points): 22 s on 16 vCPUs (AMD EPYC 9R45).", "Our DFT code, r²SCAN single point with band energies (6 atoms, 147 k-points, bands at 4 k-points): 6 s on 4 vCPUs (AMD EPYC 9R45).", "Our DFT code, r²SCAN DFPT Γ-point phonons, permittivity and Born charges with their ground state (6 atoms, 144 k-points, 576-point k-mesh for the density and further k-points of its own for the field's response): 3.1 min on 4 vCPUs (Intel Xeon 6975P-C).", "pydefect, finite-size charge corrections, 26 runs: 2 to 5 s each on 4 vCPUs (AMD EPYC), summing to 67 s.", "Our DFT code, HSE06 single point of the perfect supercell for the step to the valence-band top (54 atoms, 1 k-point): 28 s on 16 vCPUs (Intel Xeon).", "Our DFT code, HSE06 single point with band edges for the step to the valence-band top (6 atoms, 108 k-points): 16 s on 16 vCPUs (Intel Xeon).", "Its runs, timed or not, include those on the perfect crystal, and the semilocal search for the defect's structures."]}}